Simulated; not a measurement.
{"material": "amorphous Sb₅₉Se₄₁", "family": "selector and phase-change alloys", "design": {"base": "Sb", "second": "Se", "second_percent": 41, "third": null, "third_percent": 0, "fourth": null, "fourth_percent": 0}, "nominal_atomic_percent": {"Sb": 59.0, "Se": 41.0}, "method": "One cell of this glass, which learned potentials quenched from the melt and DFT then relaxed. One cell's values scatter about the glass's. The melts were cooled under a load, which was chosen to bring six trial glasses near their measured densities. So fast a quench leaves more disorder than a real glass has, and the composition may really crystallise or unmix. VASP then calculated the cells in r²SCAN+rVV10 at one k-point, without spin. A cell counts as relaxed if no force is over 0.15 eV/Å. A learned potential proposes how the ions follow a strain or a field, and directions in which it slides are pinned. That can leave one cell's modulus a fifth too high. The moduli are Voigt's averages, an upper bound. Neighbours are counted within 0.4 Å of the sum of their covalent radii but not across four-membered rings, and their means are over the atoms. The mean bond length averages each kind of bond's median. The formation energy is from the elements' crystals and molecules, whose runs had their own cutoff and k-meshes, with no correction. The electrons' responses are plain r²SCAN's. The spectrum is of independent electrons on a finer mesh, with the empty bands raised by HSE06's shift. Tauc's line is fitted where α is 100,000 to 400,000 per cm. The index is at 1550 nm, from that spectrum alone. The index leaves out the defects' absorption, below the Tauc gap or under 0.25 eV in r²SCAN. A nearly gapless cell's index can be a fifth from the others'.", "check_against_measurements": {"summary": "Against measurements on chalcogenide films and glasses, this method's mean error, and its root-mean-square error in a change, were: density 3% low and 4% (32 cases, and 1 with no value); Young's modulus 14% low and 20% (32 cases); index 7% high and 11% (18 cases); dielectric constant κ 4% high and 24% (8 cases, and 2 with no value); Tauc gap 22% low and 29% (27 cases). Over amorphous materials of all sorts, they were 1% high and 2% for 50 bond lengths, and 1% high and 13% for 53 coordination numbers. Between like materials the Tauc gap did no better than predicting no change. There were too few cases to judge dielectric constant κ. No formation energy or thermal conductivity was compared.", "properties": {"density": {"bar": "met", "least_change_taken_as_resolved": "10%"}, "Young's modulus": {"bar": "missed, with an error in a change of 20%, against a bar of 13% and 44% for predicting no change", "least_change_taken_as_resolved": "22%"}, "refractive index": {"bar": "missed, with an error in a change of 11%, against a bar of 3.5% and 22% for predicting no change", "least_change_taken_as_resolved": "13%"}, "mean bond length": {"bar": "missed, with an error in a change of 2.7% among films, against a bar of 2% and 22% for predicting no change", "least_change_taken_as_resolved": "4%"}, "mean coordination number": {"bar": "missed, with an error in a change of 13% (15% among films), against a bar of 10% and 69% for predicting no change", "least_change_taken_as_resolved": "17%"}}, "failed": {"Tauc gap, between like materials": "an error in a change of 29%, against a bar of 9% and 24% for predicting no change"}}, "atoms_in_the_cell": {"Sb": 60, "Se": 42}, "density_g_per_cm3": 5.708, "youngs_modulus_gpa": 26.952, "mean_coordination": 2.804, "mean_bond_length_angstrom": 2.761, "formation_energy_ev_per_atom": -0.074, "refractive_index": 4.619, "bulk_modulus_gpa": 20.463, "shear_modulus_gpa": 10.524, "hse06_gap_between_levels_at_gamma_ev": 0.602, "failures": ["It gave no response to a field. Its gap in r²SCAN is under 0.25 eV, which is too narrow for a finite field."], "structure_from_the_learned_potential": {"cubic_cell_side_angstrom": 14.465, "positions_angstrom": {"Sb": [[7.059, 12.75, 1.09], [0.651, 5.686, 11.657], [5.846, 10.234, 4.109], [10.883, 10.172, 9.053], [1.455, 6.976, 5.857], [5.44, 2.324, 13.575], [8.725, 11.925, 7.918], [12.683, 7.85, 4.348], [5.227, 10.449, 1.301], [6.055, 5.025, 9.328], [4.63, 8.686, 9.41], [1.966, 9.046, 12.838], [6.392, 2.266, 1.858], [13.362, 12.221, 13.662], [4.054, 14.32, 14.098], [9.262, 4.721, 2.408], [12.046, 3.114, 8.477], [9.909, 0.552, 3.313], [10.559, 1.391, 10.276], [4.624, 2.199, 8.355], [13.332, 13.595, 1.87], [12.267, 1.824, 2.117], [13.302, 11.501, 8.177], [1.046, 2.913, 13.735], [3.541, 4.36, 14.282], [14.297, 14.31, 10.914], [4.93, 13.879, 9.0], [12.345, 9.603, 0.291], [8.029, 4.301, 12.905], [1.993, 5.37, 9.138], [6.082, 10.376, 12.628], [0.592, 13.232, 4.163], [12.357, 1.437, 12.609], [8.057, 14.242, 9.507], [2.09, 12.983, 8.665], [2.746, 11.094, 6.54], [9.452, 6.326, 6.043], [1.627, 8.792, 2.485], [7.743, 2.062, 7.639], [5.53, 6.465, 6.8], [9.417, 9.912, 3.256], [9.254, 12.15, 12.046], [10.31, 3.273, 0.018], [4.478, 6.155, 3.35], [2.704, 11.581, 1.841], [0.695, 2.27, 9.494], [6.104, 13.317, 6.426], [3.3, 2.397, 10.942], [1.808, 0.941, 7.191], [12.118, 11.914, 5.535], [13.162, 7.749, 11.194], [8.09, 7.244, 9.921], [12.539, 7.434, 8.33], [1.949, 1.253, 3.397], [14.078, 2.845, 4.119], [10.323, 5.583, 8.716], [10.571, 2.098, 6.236], [8.099, 7.707, 0.044], [13.597, 0.639, 5.915], [12.106, 5.549, 13.978]], "Se": [[10.536, 9.765, 5.654], [3.454, 8.491, 4.555], [0.278, 6.333, 3.522], [3.923, 12.819, 4.966], [12.489, 13.84, 9.094], [3.552, 4.884, 5.646], [8.657, 0.952, 0.989], [7.039, 5.504, 1.04], [1.411, 0.784, 0.859], [3.382, 7.385, 1.178], [6.631, 1.196, 5.437], [11.122, 13.765, 13.659], [7.851, 8.178, 7.513], [10.955, 12.707, 2.657], [14.303, 9.217, 5.903], [6.076, 7.73, 12.849], [7.502, 8.193, 3.732], [2.912, 14.4, 11.71], [11.401, 10.78, 11.543], [3.667, 3.751, 2.336], [10.251, 13.486, 6.485], [7.939, 11.961, 3.919], [14.116, 5.445, 7.478], [11.075, 4.307, 4.957], [12.852, 4.367, 11.511], [8.741, 3.233, 10.602], [2.239, 8.035, 8.578], [6.397, 13.479, 13.053], [0.252, 9.876, 11.083], [10.776, 6.754, 1.932], [7.705, 10.368, 10.555], [1.894, 11.502, 13.827], [9.599, 6.528, 12.665], [4.153, 5.761, 10.905], [8.794, 10.794, 14.23], [5.255, 0.004, 2.42], [7.306, 4.844, 5.741], [3.836, 10.528, 11.072], [14.189, 4.38, 0.872], [13.016, 10.007, 2.791], [0.071, 8.167, 0.121], [5.09, 10.388, 7.464]]}}, "structure_relaxed_by_dft": {"cubic_cell_side_angstrom": 14.566, "positions_angstrom": {"Sb": [[7.088, 12.886, 1.179], [0.692, 5.778, 11.75], [5.924, 10.326, 4.152], [10.918, 10.178, 9.157], [1.443, 7.037, 5.848], [5.517, 2.405, 13.784], [8.761, 11.843, 7.904], [12.757, 7.903, 4.357], [5.269, 10.54, 1.348], [6.07, 5.146, 9.373], [4.661, 8.675, 9.531], [2.005, 9.176, 12.844], [6.362, 2.265, 1.992], [13.479, 12.362, 13.868], [4.162, 14.453, 14.145], [9.43, 4.753, 2.446], [12.021, 3.079, 8.841], [10.081, 0.797, 3.168], [10.379, 1.322, 10.477], [4.633, 2.076, 8.299], [13.348, 13.564, 1.994], [12.536, 1.738, 1.766], [13.315, 11.536, 8.251], [1.078, 2.922, 13.839], [3.526, 4.423, 14.41], [14.334, 14.385, 10.952], [4.896, 13.843, 8.964], [12.462, 9.729, 0.342], [8.142, 4.438, 13.056], [2.027, 5.464, 9.201], [6.193, 10.474, 12.802], [0.545, 13.421, 4.291], [12.359, 1.343, 12.695], [7.968, 14.146, 9.489], [2.065, 13.049, 8.688], [2.753, 11.098, 6.604], [9.55, 6.229, 6.062], [1.6, 8.921, 2.493], [7.656, 1.924, 7.681], [5.61, 6.441, 6.761], [9.51, 10.007, 3.326], [9.3, 12.215, 12.11], [10.438, 3.397, 14.564], [4.477, 6.299, 3.301], [2.692, 11.626, 1.814], [0.71, 2.273, 9.587], [6.025, 13.318, 6.356], [3.384, 2.447, 10.938], [1.812, 0.976, 7.23], [12.133, 12.01, 5.633], [13.271, 7.774, 11.271], [8.129, 7.282, 9.88], [12.603, 7.399, 8.397], [1.958, 1.273, 3.375], [14.141, 2.903, 3.897], [10.379, 5.54, 8.778], [10.832, 2.105, 6.37], [8.29, 7.755, 0.032], [13.674, 0.884, 5.9], [12.232, 5.673, 14.066]], "Se": [[10.62, 9.869, 5.748], [3.503, 8.559, 4.608], [0.175, 6.363, 3.59], [3.798, 12.854, 4.955], [12.557, 13.918, 9.097], [3.701, 4.93, 5.688], [8.628, 1.141, 1.0], [7.226, 5.564, 1.176], [1.434, 0.796, 0.816], [3.328, 7.503, 1.151], [6.633, 1.119, 5.417], [11.171, 13.804, 13.809], [8.145, 8.192, 7.449], [10.893, 12.906, 2.718], [14.432, 9.222, 5.928], [6.209, 7.784, 13.051], [7.59, 8.286, 3.763], [3.053, 0.025, 11.749], [11.495, 10.932, 11.588], [3.553, 3.883, 2.375], [10.256, 13.54, 6.593], [8.034, 12.042, 3.994], [14.276, 5.471, 7.627], [11.421, 4.23, 5.083], [12.98, 4.468, 11.647], [8.442, 3.008, 10.838], [2.288, 8.076, 8.578], [6.497, 13.556, 13.182], [0.248, 9.903, 11.065], [10.961, 6.784, 1.966], [7.698, 10.496, 10.621], [1.94, 11.615, 13.876], [9.762, 6.574, 12.68], [4.222, 6.046, 10.967], [8.752, 10.789, 14.245], [5.276, 14.491, 2.441], [7.404, 4.739, 5.823], [3.853, 10.548, 11.182], [14.413, 4.528, 0.834], [13.093, 10.122, 2.837], [0.092, 8.358, 0.125], [5.099, 10.517, 7.591]]}}, "run_times": ["melt and quench on a learned NEP in LAMMPS, and an anneal on PET-MAD-S 1.6, 6 runs (98 to 102 atoms): 809 to 1,423 s each on 4 vCPUs (AMD EPYC, Intel Xeon).", "r²SCAN+rVV10 relaxation in VASP, 6 runs (98 to 102 atoms): 457 to 1,535 s each on 16 vCPUs (AMD EPYC, Intel Xeon).", "r²SCAN response to a field in VASP, 3 runs (98 to 102 atoms): 2,495 to 3,554 s each on 16 vCPUs (AMD EPYC, Intel Xeon).", "r²SCAN+rVV10 force constants in VASP, 3 runs (98 to 102 atoms): 390 to 673 s each on 16 vCPUs (AMD EPYC, Intel Xeon).", "r²SCAN+rVV10 elastic constants in VASP, 6 runs (98 to 102 atoms): 691 to 1,235 s each on 16 vCPUs (AMD EPYC, Intel Xeon).", "HSE06 levels in VASP, 4 runs (98 to 102 atoms): 150 to 266 s each on 16 vCPUs (AMD EPYC, Intel Xeon).", "r²SCAN optical spectrum in VASP, 4 runs (98 to 102 atoms): 394 to 894 s each on 16 vCPUs (AMD EPYC, Intel Xeon).", "r²SCAN response to a field in VASP, with no result: 76 s on 16 vCPUs (Intel Xeon)."]}